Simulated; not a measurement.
{"material": "amorphous SiO₂/largely crystalline HfO₂ with an oxide layer of 75% Al and 25% Ca", "family": "dipole layers between amorphous silica and largely crystalline hafnia", "design": {"dopant": "Ca", "codopant": "Al", "share": 75}, "added_cations_1e14_per_cm2": {"Al": 5.44, "Ca": 1.81}, "method": "Learned potentials made this structure. NEP89 quenched the two films, and PET-MAD relaxed them, and then, with every mass set to 25 u, melted the middle of the stack at 5000 K, held it at 3200 K for 4.5 ps, cooled it to 1400 K in 9 ps and then to 100 K, and relaxed it. r²SCAN at 500 eV (PAW, Γ point, dipole correction) then relaxed it for up to 12 steps, towards 0.12 eV/Å. Atoms tagged 0 stayed where the potentials put them, and those tagged 2 moved as one body. The undoped stacks' and crystalline oxides' values were calculated beforehand in the DFT code, with the same PAW files. A threshold shift is the vacuum step of a blank, which is the same stack with a layer of HfO₂, less this stack's.", "check_against_measurements": "This method missed its check: for six elements, differences between mean shifts were 0.32 V off, where 0.25 was allowed and predicting no change gives 0.44. That supports a large change's direction, and not its size. The other quantities are unchecked. Measured with Al alone, in other stacks: +40 mV for each 10¹⁴/cm² (Suarez-Segovia et al., IEEE Electron Device Letters), and +0.12 V for 0.56 nm of its oxide (Zheng et al., IEEE Transactions on Electron Devices, 2022). No measured shift was compared for Ca.", "limits": "There is no silicon channel, gate metal or fixed charge, and the layer was put at the interface by hand. The potentials have no explicit long-range electrostatics. PET-MAD's energies favour large dipoles more than r²SCAN's do, so it probably exaggerates differences between layers. The slab's free faces can set its gap. The melt's height is fixed by an assumed volume for each oxide, which the added thickness mostly repeats.", "note": "This is one small glass. Its step scatters from glass to glass by 0.6 to 1.2 V, depending on the layer, so only the mean of many is a prediction. A state's shares are as the DFT code divides it among the atoms, and another division would give other shares.", "zero_of_the_shifts": "The blank only adds HfO₂ to HfO₂, which should shift nothing, yet its vacuum step lies 0.26 ± 0.05 V from that of the stack with no layer, for an unknown cause. So the zero of these shifts is unsure by about that much, and those from the blank were mostly more negative than the measured ones. This layer's mean shift is negative from the blank and positive from the stack with no layer, so the calculation doesn't show which way it moves a threshold.", "threshold_shift_of_all_cells_V": {"mean": -0.211, "standard_error": 0.076, "cells": 126, "mean_from_the_stack_with_no_layer": 0.06}, "r2SCAN": {"vacuum_step_hafnia_less_silica_eV": -0.41, "slab_gap_eV": 4.377, "highest_filled_state_shares": {"O": 0.96, "Si": 0.0, "Hf": 0.03, "Al": 0.01, "Ca": 0.0}, "lowest_empty_state_shares": {"O": 0.45, "Si": 0.01, "Hf": 0.53, "Al": 0.01, "Ca": 0.01}, "threshold_shift_V": -0.044, "largest_force_left_eV_per_angstrom": 0.119, "dopants": {"Al": {"effective_coordination_number": 4.07, "oxygen_bond_angstrom": 1.791, "share_of_its_oxygens_on_Si": 0.35, "share_of_its_oxygens_on_Hf": 0.65}, "Ca": {"effective_coordination_number": 4.5, "oxygen_bond_angstrom": 2.379, "share_of_its_oxygens_on_Si": 0.7, "share_of_its_oxygens_on_Hf": 0.5}}, "Si_O_Si_bridges": 42, "oxygens_on_one_Si": 12, "O_O_bonds": 0}, "structure_from_the_learned_potentials": {"cell_angstrom": [10.5, 10.5, 29.0], "elements": "O O Si Si Si O O O Si O O Si O O Si O Si O Si Si O O O O O Si O Si O O O O Si O Si Si O O Si O O O O Si O O O O O O Si O O Si O O O O O O Si O Si O Si Si O O O Si Si O O O O O O O Hf O O Hf O Hf O Hf Hf O Hf O Hf Hf O O Hf O O O Hf O O O O O O Hf O O Hf O O Hf O O Hf O Hf O Hf O Hf Hf Hf O Hf O Hf O O O Hf O O O O O O O O O Hf O O Hf Al Al Al O Ca O O O O Al Al Ca O Al O O O O O", "tags": "1110001110011001101110100001111000000010001001111010111100111110101110002211112111212211122112112221222112211121111121111221221112121211221111121111111111111111111", "positions_angstrom": [[4.594, 6.617, 12.658], [9.435, 0.756, 10.815], [0.712, 6.407, 11.016], [5.177, 0.056, 7.038], [10.236, 8.836, 7.424], [8.065, 0.122, 8.737], [2.722, 3.279, 12.142], [1.494, 10.141, 10.722], [9.234, 1.636, 12.153], [1.141, 4.42, 7.818], [4.697, 5.555, 5.858], [1.231, 3.261, 11.523], [8.776, 0.742, 13.438], [2.021, 5.082, 5.453], [1.091, 3.98, 6.251], [1.726, 7.536, 11.575], [3.899, 6.302, 14.175], [6.965, 6.523, 7.001], [9.047, 10.021, 9.859], [4.792, 4.169, 9.527], [1.052, 6.407, 9.432], [5.476, 10.496, 8.601], [8.001, 6.784, 9.377], [4.266, 1.364, 6.639], [8.49, 2.088, 7.008], [3.159, 6.142, 5.983], [2.283, 10.496, 5.668], [5.161, 0.989, 9.919], [0.855, 4.833, 11.399], [1.374, 2.315, 10.209], [5.441, 4.974, 10.762], [9.384, 10.019, 6.628], [2.674, 8.983, 6.181], [4.204, 9.258, 6.759], [2.622, 1.268, 6.651], [8.585, 3.684, 6.665], [8.774, 4.814, 7.845], [2.877, 6.382, 7.57], [2.11, 0.904, 9.851], [6.706, 0.15, 6.432], [2.934, 7.616, 5.299], [1.292, 8.655, 7.013], [0.888, 9.254, 13.261], [8.154, 0.487, 7.159], [1.854, 2.555, 6.073], [8.259, 8.969, 10.822], [3.204, 4.589, 9.458], [2.339, 10.184, 18.517], [5.226, 2.6, 9.633], [9.471, 7.399, 7.231], [3.228, 3.25, 13.671], [7.084, 4.106, 6.074], [6.947, 6.998, 11.75], [1.038, 2.791, 15.828], [5.974, 0.617, 11.313], [5.103, 6.759, 15.134], [10.009, 3.853, 5.818], [5.543, 4.683, 8.221], [3.354, 9.515, 12.598], [9.681, 6.814, 11.379], [8.268, 7.352, 10.842], [6.482, 4.776, 13.148], [1.904, 9.139, 11.998], [2.164, 1.002, 8.211], [5.87, 5.766, 12.078], [2.068, 5.464, 8.634], [0.081, 2.504, 12.395], [3.63, 0.781, 10.328], [1.977, 2.543, 14.443], [8.352, 6.4, 7.864], [6.032, 5.204, 6.748], [10.206, 9.215, 9.005], [9.428, 3.275, 22.056], [1.922, 10.136, 21.437], [3.05, 8.042, 19.993], [9.345, 4.864, 13.842], [7.944, 0.637, 16.485], [5.563, 3.469, 19.078], [3.365, 8.536, 21.886], [9.402, 1.383, 19.865], [7.877, 4.308, 20.185], [1.019, 6.811, 19.607], [10.007, 8.62, 23.701], [6.093, 3.637, 20.97], [1.953, 1.541, 23.362], [3.134, 1.5, 21.699], [6.274, 1.567, 13.166], [4.982, 5.543, 20.643], [6.514, 6.355, 16.547], [4.182, 3.318, 21.852], [8.74, 1.357, 21.851], [3.433, 1.371, 18.163], [10.02, 6.537, 18.086], [6.864, 4.692, 22.596], [5.927, 10.411, 20.762], [3.023, 3.42, 18.314], [9.819, 6.97, 21.815], [7.266, 7.683, 23.627], [5.99, 6.556, 22.675], [6.082, 10.431, 14.283], [9.933, 10.111, 21.561], [1.558, 3.492, 21.562], [2.034, 8.588, 23.516], [6.817, 1.821, 21.163], [1.297, 9.232, 15.881], [0.679, 6.862, 23.276], [1.776, 6.751, 21.577], [1.858, 1.682, 19.903], [6.358, 7.648, 19.578], [2.512, 5.264, 19.751], [1.945, 4.967, 23.585], [6.135, 10.16, 16.356], [10.32, 3.172, 18.192], [7.928, 2.956, 17.724], [0.5, 0.033, 19.72], [8.331, 5.392, 16.339], [8.773, 5.179, 21.817], [3.608, 4.699, 14.224], [1.275, 3.555, 19.468], [4.501, 2.232, 13.683], [3.5, 8.601, 18.054], [3.076, 5.112, 21.876], [0.565, 3.324, 23.256], [5.306, 1.532, 17.151], [8.435, 8.479, 22.222], [9.949, 1.359, 23.544], [0.106, 8.441, 17.254], [10.352, 5.055, 20.067], [5.312, 9.39, 18.946], [7.432, 10.273, 22.22], [4.325, 4.979, 18.653], [9.969, 5.15, 23.597], [0.18, 8.587, 19.427], [5.45, 8.327, 21.439], [7.446, 6.791, 21.221], [7.226, 6.173, 18.506], [3.995, 6.703, 22.937], [4.361, 10.46, 22.124], [7.966, 2.706, 12.098], [6.86, 8.355, 16.681], [8.863, 4.832, 18.414], [4.423, 1.217, 19.976], [10.102, 1.995, 15.77], [0.741, 10.209, 23.15], [8.628, 1.432, 15.08], [1.108, 8.064, 14.568], [7.978, 3.965, 13.471], [10.324, 7.198, 15.423], [2.638, 0.182, 14.851], [2.546, 7.11, 14.346], [4.804, 6.89, 18.045], [0.718, 4.369, 15.923], [1.853, 7.41, 17.77], [9.225, 1.636, 17.847], [6.212, 3.018, 17.456], [5.416, 8.923, 12.528], [5.476, 4.548, 16.879], [9.881, 5.454, 15.376], [1.999, 1.802, 16.722], [7.59, 9.086, 20.071], [10.131, 10.499, 17.844], [7.386, 2.644, 14.585], [4.108, 9.824, 16.483]]}, "structure_after_r2SCAN": {"cell_angstrom": [10.5, 10.5, 29.0], "elements": "O O Si Si Si O O O Si O O Si O O Si O Si O Si Si O O O O O Si O Si O O O O Si O Si Si O O Si O O O O Si O O O O O O Si O O Si O O O O O O Si O Si O Si Si O O O Si Si O O O O O O O Hf O O Hf O Hf O Hf Hf O Hf O Hf Hf O O Hf O O O Hf O O O O O O Hf O O Hf O O Hf O O Hf O Hf O Hf O Hf Hf Hf O Hf O Hf O O O Hf O O O O O O O O O Hf O O Hf Al Al Al O Ca O O O O Al Al Ca O Al O O O O O", "tags": "1110001110011001101110100001111000000010001001111010111100111110101110002211112111212211122112112221222112211121111121111221221112121211221111121111111111111111111", "positions_angstrom": [[4.691, 6.561, 12.651], [9.504, 0.752, 10.792], [0.761, 6.402, 11.02], [5.177, 0.056, 7.038], [10.236, 8.836, 7.424], [8.065, 0.122, 8.737], [2.826, 3.336, 12.134], [1.554, 10.12, 10.708], [9.356, 1.611, 12.151], [1.141, 4.42, 7.818], [4.697, 5.555, 5.858], [1.327, 3.269, 11.534], [8.905, 0.703, 13.424], [2.021, 5.082, 5.453], [1.091, 3.98, 6.251], [1.818, 7.51, 11.533], [4.042, 6.257, 14.182], [6.965, 6.523, 7.001], [9.058, 10.027, 9.857], [4.804, 4.165, 9.531], [1.045, 6.396, 9.426], [5.476, 10.496, 8.601], [8.041, 6.78, 9.383], [4.266, 1.364, 6.639], [8.49, 2.088, 7.008], [3.159, 6.142, 5.983], [2.283, 10.496, 5.668], [5.198, 0.992, 9.924], [0.902, 4.83, 11.404], [1.463, 2.329, 10.215], [5.492, 4.939, 10.762], [9.384, 10.019, 6.628], [2.674, 8.983, 6.181], [4.204, 9.258, 6.759], [2.622, 1.268, 6.651], [8.585, 3.684, 6.665], [8.774, 4.814, 7.845], [2.877, 6.382, 7.57], [2.156, 0.899, 9.857], [6.706, 0.15, 6.432], [2.934, 7.616, 5.299], [1.292, 8.655, 7.013], [0.988, 9.205, 13.238], [8.154, 0.487, 7.159], [1.854, 2.555, 6.073], [8.273, 8.973, 10.818], [3.219, 4.606, 9.456], [2.56, 10.111, 18.477], [5.235, 2.597, 9.604], [9.471, 7.399, 7.231], [3.372, 3.225, 13.651], [7.084, 4.106, 6.074], [7.014, 6.969, 11.744], [1.209, 2.738, 15.809], [6.053, 0.626, 11.284], [5.268, 6.724, 15.107], [10.009, 3.853, 5.818], [5.543, 4.683, 8.221], [3.451, 9.482, 12.549], [9.741, 6.843, 11.385], [8.323, 7.355, 10.844], [6.617, 4.735, 13.122], [1.994, 9.112, 11.971], [2.164, 1.002, 8.211], [5.965, 5.718, 12.071], [2.068, 5.464, 8.634], [0.208, 2.463, 12.402], [3.673, 0.778, 10.336], [2.144, 2.49, 14.416], [8.352, 6.4, 7.864], [6.032, 5.204, 6.748], [10.206, 9.215, 9.005], [9.665, 3.217, 22.001], [2.159, 10.078, 21.382], [3.32, 7.974, 19.94], [9.488, 4.827, 13.796], [8.123, 0.566, 16.46], [5.786, 3.408, 19.03], [3.602, 8.478, 21.831], [9.629, 1.329, 19.809], [8.109, 4.255, 20.133], [1.241, 6.732, 19.557], [10.244, 8.561, 23.646], [6.331, 3.57, 20.921], [2.19, 1.483, 23.307], [3.371, 1.441, 21.644], [6.423, 1.521, 13.156], [5.219, 5.48, 20.586], [6.708, 6.292, 16.502], [4.419, 3.26, 21.797], [8.976, 1.298, 21.797], [3.648, 1.305, 18.114], [10.229, 6.476, 18.046], [7.1, 4.634, 22.542], [6.162, 10.348, 20.711], [3.259, 3.345, 18.28], [10.056, 6.911, 21.76], [7.502, 7.624, 23.572], [6.227, 6.498, 22.621], [6.224, 10.387, 14.255], [10.17, 10.053, 21.506], [1.794, 3.433, 21.508], [2.271, 8.529, 23.461], [7.06, 1.757, 21.088], [1.474, 9.171, 15.842], [0.916, 6.804, 23.221], [2.013, 6.693, 21.522], [2.076, 1.621, 19.85], [6.593, 7.591, 19.53], [2.741, 5.206, 19.69], [2.182, 4.908, 23.53], [6.323, 10.095, 16.34], [10.552, 3.099, 18.132], [8.142, 2.885, 17.694], [0.733, -0.035, 19.676], [8.524, 5.318, 16.295], [9.009, 5.121, 21.762], [3.761, 4.653, 14.258], [1.504, 3.488, 19.415], [4.649, 2.218, 13.61], [3.719, 8.53, 18.008], [3.313, 5.054, 21.822], [0.802, 3.266, 23.202], [5.519, 1.476, 17.116], [8.672, 8.421, 22.167], [10.186, 1.301, 23.489], [0.305, 8.372, 17.231], [10.581, 4.984, 20.013], [5.551, 9.341, 18.864], [7.669, 10.214, 22.165], [4.551, 4.919, 18.611], [10.206, 5.092, 23.542], [0.436, 8.522, 19.394], [5.686, 8.269, 21.384], [7.679, 6.739, 21.163], [7.442, 6.111, 18.452], [4.232, 6.644, 22.882], [4.597, 10.402, 22.069], [8.09, 2.678, 12.094], [7.059, 8.288, 16.619], [9.081, 4.763, 18.374], [4.645, 1.157, 19.922], [10.283, 1.941, 15.711], [0.978, 10.151, 23.095], [8.788, 1.388, 15.074], [1.251, 8.02, 14.534], [8.108, 3.932, 13.476], [10.483, 7.142, 15.378], [2.786, 0.14, 14.853], [2.689, 7.07, 14.321], [5.031, 6.825, 17.989], [0.891, 4.321, 15.872], [2.072, 7.348, 17.719], [9.433, 1.569, 17.855], [6.428, 2.955, 17.415], [5.508, 8.871, 12.543], [5.702, 4.482, 16.833], [10.055, 5.398, 15.328], [2.182, 1.743, 16.689], [7.822, 9.034, 20.007], [10.336, 10.435, 17.811], [7.532, 2.599, 14.581], [4.29, 9.789, 16.438]]}, "run_times": ["melt and quench of 2 cells with the learned potential PET-MAD, 64 runs (163 atoms): 1,989 to 5,285 s each on 4 vCPUs (AMD EPYC, Intel Xeon).", "r²SCAN relaxation, 127 runs (163 atoms): 100 to 832 s each on 16 vCPUs (AMD EPYC, Intel Xeon).", "HSE06 single point, 4 runs (163 atoms): 403 to 799 s each on 16 vCPUs (AMD EPYC, Intel Xeon)."]}